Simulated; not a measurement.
{"formula": "Zr2Te3", "space_group": "R-3", "property": "surface energy and work function", "of": {"face": "(1 0 -1 0)", "termination": "Zr2Te3, with Zr2Te3 at 2.02 Å beneath it as cut"}, "method": {"name": "r²SCAN+rVV10 on a slab", "program": "dft", "known_error": "In our r²SCAN tests, work functions were 0.2 eV too low on average and up to 0.7 (37 faces of 16 crystals), and five elements' mean surface energies within 21% of measurement; compounds' are untested."}, "notes": ["The surface stress is rough: in our test on one face of a metal, it went from 0.8 to 1.9 N/m with the mesh and the thickness.", "The cut breaks 11.4 Zr–Te (2.90 to 2.95 Å) bonds per nm², for the two new faces together.", "The slab is bare and stoichiometric. A learned potential (PET-OMat) chose its cut and starting positions, from which r²SCAN+rVV10 relaxed it. A reconstruction may have been missed, and no other thickness was tried.", "The values leave out spin–orbit coupling."], "structure": {"cell": {"a": 6.984, "c": 20.132}, "sites": [["Zr", "3a", 0, 0, 0], ["Zr", "3b", 0, 0, 0.5], ["Zr", "6c", 0, 0, 0.1608], ["Te", "18f", 0.0024, 0.3486, 0.9214]], "relaxed_in": "r²SCAN+rVV10", "starting_structure": "a calculated one from the Materials Project", "slab": {"atoms": 60, "thickness_A": 12.1, "surface_cell": {"a": 6.98, "b": 20.13, "gamma": 90.0}}}, "values": {"surface_energy_J_per_m2": 0.86, "work_function_eV": 4.46, "tensile_surface_stress_averaged_over_directions_N_per_m": 0.0, "outer_atoms_move_out_from_slab_middle_A": {"Te": {"least": 0.09, "greatest": 0.47}, "Zr": {"least": -0.66, "greatest": -0.32}}}, "ground_state": {"method": "r²SCAN+rVV10", "program": "dft", "energy_above_hull_meV_per_atom": 2, "magnetic_order": "none"}, "run_times": {"this_property": ["The learned potential PET-OMat, first guess at the structure, which DFT may not use (10 atoms): 8 s on 4 vCPUs (AMD EPYC).", "The learned potential PET-OMat, screening and relaxations of candidate slabs, 3 runs (at most 112 atoms): from 52 s (1 face) to 7.0 min (13 faces) on 16 vCPUs (AMD EPYC), summing to 10 min.", "r²SCAN+rVV10 relaxation in a fixed cell, 2 runs (40 atoms, 15 k-points, cell with vacuum): 80 s (6 steps) and 2.7 min (7 steps) on 16 vCPUs (AMD EPYC).", "r²SCAN+rVV10 single point, 2 runs (40 atoms, 35 k-points, cell with vacuum): 2.4 to 3.0 min each on 16 vCPUs.", "r²SCAN+rVV10 single point (10 atoms, 735 k-points): 2.9 min on 4 vCPUs (Intel Xeon Platinum 8488C).", "r²SCAN+rVV10 single point (20 atoms, 400 k-points): 5 s on one H100 GPU.", "r²SCAN+rVV10 relaxation in a fixed cell, 3 runs (cell with vacuum): from 24 s (20 atoms, 36 k-points, 6 steps) to 2.2 min (60 atoms, 12 k-points, 6 steps) on 16 vCPUs (AMD EPYC), summing to 3.8 min.", "r²SCAN+rVV10 single point, 5 runs: from 21 s (20 atoms, 64 k-points, cell with vacuum) to 1.9 min (60 atoms, 24 k-points, cell with vacuum) on 16 vCPUs (AMD EPYC), summing to 5.2 min.", "Together these used 7.8 vCPU-hours and 5 s of an H100.", "These runs were for 5 cuts of its faces together."]}}